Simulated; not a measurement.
{"formula": "SrInSn3", "space_group": "Pnma", "property": "electric field gradients and quadrupole couplings", "method": {"name": "r²SCAN", "program": "dft", "known_error": "In our tests on 74 crystals, 83 quadrupole couplings of various elements lay typically 10% from the measured ones, and within 25% four times in five, though small ones can be far off."}, "notes": ["The gradients are for atoms at rest. Vzz is the tensor's principal value of largest size. A coupling is the size of eQVzz/h, for the isotope's tabulated quadrupole moment Q (Stone, IAEA, INDC(NDS)-0833, 2021). A site's number counts its element's sites in the structure's order.", "Spin–orbit coupling is left out, which can move the gradients at and beside In and Sn. In our tests it moved some heavy elements' by next to nothing, and Bi's in Bi₂Se₃ by over half.", "The remaining notes are on the crystal's structure and ground state.", "r²SCAN puts grey tin, the reference for Sn, about 0.1 eV per atom too far below white tin, the metal (against the real difference in Mehl et al., arXiv:2010.07168). So a metal's formation energy can be about 0.1 eV too high for each Sn atom, as our fit to measured intermetallics also finds, with a wide scatter. That changes its energy above the hull only where elemental Sn is a competing phase."], "caution": "Some of these results are doubtful; see the notes after them.", "values": {"sites": {"Sr": {"Vzz_1e21_V_per_m2": -1.33, "asymmetry": 0.61, "isotope": "87Sr", "quadrupole_coupling_size_MHz": 9.83, "highest_NQR_line_MHz": 1.59}, "In": {"Vzz_1e21_V_per_m2": -4.01, "asymmetry": 0.57, "Vzz_axis": "along b", "isotope": "115In", "quadrupole_coupling_size_MHz": 74.9, "highest_NQR_line_MHz": 12.1}, "Sn1": {"Vzz_1e21_V_per_m2": 7.72, "asymmetry": 0.51}, "Sn2": {"Vzz_1e21_V_per_m2": 8.17, "asymmetry": 0.19}}}, "structure": {"cell": {"a": 6.847, "b": 12.976, "c": 6.825}, "sites": [["Sr", "4a", 0, 0, 0], ["In", "4c", 0.1788, 0.25, 0.1548], ["Sn", "4c", 0.3616, 0.25, 0.6648], ["Sn", "8d", -0.0161, 0.6125, 0.5037]], "relaxed_in": "r²SCAN", "starting_structure": "a calculated one from the Alexandria database"}, "ground_state": {"method": "r²SCAN", "program": "dft", "energy_above_hull_meV_per_atom": 116, "magnetic_order": "none"}, "notes_on_the_results": {"notes": ["By Löwdin's projections, In's p orbital along the axis of Vzz holds 0.70 electrons, and the two across it 0.58 each on average. These counts move charge from anions to cations, so they compare only between sites with like neighbours, and to about 0.03 electron. In our tests an imbalance of under 0.2 electron followed the gradient poorly.", "At Sr, Sn1 and Sn2, a coarser mesh of k-points may change the gradient by up to a quarter, or by 0.04 × 10²¹ V/m² where it is small."]}, "run_times": {"this_property": ["r²SCAN single point with electric field gradients, 2 runs (20 atoms): 23 s (150 k-points) and 36 s (320 k-points) on 16 vCPUs (Intel Xeon).", "r²SCAN single point (20 atoms, 150 k-points): 43 s on 16 vCPUs (Intel Xeon).", "Together these used 27 vCPU-minutes."]}}